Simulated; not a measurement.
{"formula": "CaMgSnAs2", "space_group": "Cmc2_1", "property": "spin–orbit splittings at the band edges", "method": {"name": "r²SCAN with spin–orbit coupling", "program": "dft", "known_error": "In our tests on 11 semiconductors with no atom heavier than tellurium, r²SCAN's split-off energies were typically 5% under the measured ones (in Carrier and Wei, arXiv:cond-mat/0403409), while its gaps are usually too narrow, and its spin splittings have had only one test against measurement (Sakano et al., arXiv:1205.3005)."}, "notes": ["The bands, and so the gap, were made self-consistent with spin–orbit coupling, with no atom moved.", "Coordinates of k are in the reciprocal axes of the conventional cell."], "caution": "The crystal's structure or ground state is in some doubt; see the notes after the results.", "structure": {"cell": {"a": 4.16, "b": 14.553, "c": 8.519}, "sites": [["Ca", "4a", 0, 0.1733, 0], ["Mg", "4a", 0, 0.4027, 0.18], ["Sn", "4a", 0, 0.09, 0.3652], ["As", "4a", 0, 0.2018, 0.6296], ["As", "4a", 0, 0.4749, 0.4593]], "relaxed_in": "r²SCAN+rVV10", "starting_structure": "a calculated one from the Open Quantum Materials Database"}, "values": {"r²SCAN_gap_without_the_coupling_eV": 1.1, "r²SCAN_gap_with_the_coupling_eV": 1.07, "valence_top_at": "near k = (0.01, 0.01, 0.25)", "conduction_bottom_at": "near k = (0, 0.53, 0.26)", "valence_spin_splitting_meV": 5, "conduction_spin_splitting_meV": 24}, "ground_state": {"method": "r²SCAN+rVV10", "program": "dft", "energy_above_hull_meV_per_atom": 89, "magnetic_order": "none"}, "notes_on_the_results": {"notes": ["Without the coupling, neither edge is a threefold level that lies clear of the other bands, so no split-off energy is given.", "Spins at the valence edge: the band's two branches lie 4.6 meV apart. The edge lies 0.185 Å⁻¹ from Γ, where time reversal makes them meet, and 68 meV higher than the band there. That is more than the splitting, so the edge has been moved by something else, and no linear coefficient describes it. Close to Γ the band's branches part by 2αk, with α of 0.41 eV Å along [0 1 0], 0.27 along [1 0 0], and next to nothing at right angles to both, which doesn't count as the edge's.", "Spins at the conduction edge: the band's two branches lie 24 meV apart, with their spins along [1 0 0]. The edge is a valley away from the k-points at which time reversal makes them meet, so it has no linear coefficient. Of such points the band comes nearest to the edge at Γ, 56 meV higher, near which its branches part by 2αk, with α of 0.57 eV Å along [0 1 0], 0.08 along [1 0 0], and next to nothing at right angles to both.", "The remaining notes are on the crystal's structure and ground state.", "At its size, the gap in r²SCAN+rVV10 is typically 20 to 40% too narrow, by our tests, and can be under half the real one."]}, "run_times": {"this_property": ["r²SCAN single point, 2 runs (10 atoms): 10 s (40 k-points) and 22 s (162 k-points) on 4 vCPUs (AMD EPYC).", "r²SCAN single point with band energies, 3 runs (10 atoms, 40 k-points): from 16 s (bands at 11 k-points) to 32 s (bands at 73 k-points) on 4 vCPUs (AMD EPYC), summing to 72 s.", "r²SCAN+SOC single point with band energies (10 atoms, 40 k-points, with a search for the band edges over many further k-points): 61 s on 16 vCPUs (AMD EPYC).", "Together these used 23 vCPU-minutes."]}}